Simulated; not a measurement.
{"formula": "Cs4PbGe3Br12", "space_group": "Im-3m", "property": "relaxed structure and formation energy", "method": {"name": "r²SCAN+rVV10", "program": "our DFT code"}, "notes": ["A learned potential took the relaxation's first steps, and DFT finished it. No distortion of lower symmetry was looked for, except any that an order of spins or orbitals brings, so the crystal may be unstable against one.", "The values with spin–orbit coupling rest on a further run, with no atom moved. All the others leave it out. In our tests on six compounds, our DFT code and VASP differed by 0.01 eV per atom on average in the coupling's effect on the formation energy.", "The hull is built from a list of measured and predicted phases of these elements, in the same method. Most of those were relaxed by a learned potential and then loosely by DFT, which in a few left the potential's cell as it was.", "Without spin–orbit coupling, which lowers free atoms of Tl, Pb, Bi and Po, the cohesive energy is too high.", "A label such as Br1 counts that element's sites, in the structure's order.", "The formation energy is relative to bcc Cs, fcc Pb, diamond Ge and solid Br₂.", "Our list of phases has no other structure of this formula, so none was compared.", "Its two gaps alone don't show whether spin–orbit coupling has inverted the bands.", "Without spin–orbit coupling, the gap in r²SCAN+rVV10 of a compound of Pb, Bi or Po can be far wider than the real one, as it is in PbTe and Bi₂Te₃.", "With spin–orbit coupling a gap in r²SCAN+rVV10 is usually too narrow, unless the bands are inverted, so it needn't be nearer the real one than the gap without."], "caution": "Some of these results are doubtful; see the notes after them.", "structure": {"cell": {"a": 11.187}, "sites": [["Cs", "8c", 0.25, 0.25, 0.25], ["Pb", "2a", 0, 0, 0], ["Ge", "6b", 0, 0.5, 0.5], ["Br", "12d", 0.25, 0, 0.5], ["Br", "12e", 0.2595, 0, 0]], "relaxed_in": "r²SCAN+rVV10", "before_relaxation": {"source": "a calculated one from the Alexandria database", "space_group": "Im-3m", "cell": {"a": 11.411}, "sites": [["Cs", "8c", 0.25, 0.25, 0.25], ["Pb", "2a", 0, 0, 0], ["Ge", "6b", 0, 0.5, 0.5], ["Br", "12d", 0.25, 0, 0.5], ["Br", "12e", 0.2597, 0, 0]]}}, "values": {"formation_energy_eV_per_atom": -1.281, "energy_above_hull_meV_per_atom": 22, "cohesive_energy_eV_per_atom": 3.09, "band_gap_eV": 0.86, "density_g_per_cm3": 4.54, "volume_Å3_per_atom": 35.0, "magnetic_order": "none", "formation_energy_with_spin_orbit_eV_per_atom": -1.266, "band_gap_with_spin_orbit_eV": 0.42, "dimensions_of_bonding": 3, "is_polar": false, "nearest_neighbours_Å": {"Ge–Br": 2.69, "Pb–Br": 2.9, "Cs–Br": 3.96}, "neighbours": {"Cs": "12 Br at 3.96 Å [CsBr₁₂ cuboctahedron]", "Pb": "6 Br at 2.90 Å [PbBr₆ octahedron]", "Ge": "6 Br (2 at 2.69 and 4 at 2.80 Å) [GeBr₆ octahedron]", "Br1": "2 Ge at 2.80 Å (180° apart) and 4 Cs at 3.96 Å", "Br2": "1 Ge at 2.69 Å, 1 Pb at 2.90 Å (Ge–Br–Pb 180°) and 4 Cs at 3.96 Å"}, "lowest_mixture_of_other_formulas": [{"formula": "CsGeBr3", "space_group": "R3m", "share_of_atoms": 0.75, "formation_energy_eV_per_atom": -1.239, "structure_is_from": "the Materials Project"}, {"formula": "CsPbBr3", "space_group": "Pnma", "share_of_atoms": 0.25, "formation_energy_eV_per_atom": -1.491, "structure_is_from": "the Materials Project"}], "energy_above_that_mixture_meV_per_atom": 22}, "notes_on_the_results": {"notes": ["Through its 6 Br, Pb shares corners with 6 Ge. Through its 6 Br, Ge shares corners with 2 Pb and 4 Ge (Ge–Br–Ge 180°). That count leaves out Cs.", "No moments survive from a start with parallel spins.", "Whether the band gap is direct is left open, since the calculated cell is nearly 4 copies of a smaller one, whose bands it folds together."], "on_the_method": {"known_error": "On compounds with a large volume per atom in our tests, it missed measured formation enthalpies by 0.06 eV per atom and volumes by 1.7% on average. Its competing phases and elements may have used any of our builds. Put on one zero, their energies agreed within 0.13 meV per atom in nine of ten, but about one magnetic run in fifty ended in another state."}}, "run_times": {"relaxation_and_ground_state": ["The learned potential PET-MAD, first guess at the structure, which DFT may not use (20 atoms): 9 s on 4 vCPUs (Intel Xeon).", "Our DFT code, r²SCAN+rVV10 single point, 3 runs (20 atoms): from 16 s (3×3×3 k-mesh) to 32 s (4×4×4 k-mesh) on 4 vCPUs (Intel Xeon), summing to 70 s.", "Our DFT code, r²SCAN+rVV10 relaxation (20 atoms, 3×3×3 k-mesh, 5 steps): 7 s on 16 vCPUs (AMD EPYC).", "Our DFT code, r²SCAN+rVV10 single point with band energies (20 atoms, 32 k-points, bands at 19 k-points): 11 s on 16 vCPUs (Intel Xeon).", "Our DFT code, r²SCAN+rVV10 single point with band energies (20 atoms, 32 k-points, bands at 2 k-points): 24 s on 4 vCPUs (Intel Xeon).", "Our DFT code, r²SCAN+rVV10+SOC single point with band energies, 2 runs (20 atoms, 3×3×3 k-mesh): 12 s (with a search for the band edges over many further k-points) and 22 s (bands at 5 k-points) on 16 vCPUs (Intel Xeon).", "Together these used 21 vCPU-minutes."]}}